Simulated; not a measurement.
{"formula": "SrCoIn4", "space_group": "Cmcm", "property": "relaxed structure and formation energy", "method": {"name": "r²SCAN", "program": "dft", "known_error": "On magnetic metals in our tests, it missed measured formation enthalpies by 0.08 eV per atom and volumes by 2% on average. Its competing phases and elements may have used any of our builds. Put on one zero, their energies agreed within 0.13 meV per atom in nine of ten, but about one magnetic run in fifty ended in another state."}, "notes": ["A learned potential took the relaxation's first steps, and DFT finished it. No distortion of lower symmetry was looked for, except any that an order of spins or orbitals brings, so the crystal may be unstable against one.", "The hull is built from a list of measured and predicted phases of these elements, in the same method. Most of those were relaxed by a learned potential and then loosely by DFT, which in a few left the potential's cell as it was.", "In our tests the cohesive energies of 22 transition metals missed by 0.4 eV per atom on average, and a compound carries its elements' errors in proportion.", "The states at the Fermi level are averaged over about 0.1 eV.", "A label such as In1 counts that element's sites, in the structure's order.", "r²SCAN puts the magnetic metals Cr, Fe and Co too low in energy beside many of their compounds, so one that has been made can seem unstable, most of all where that element is among its competing phases. In our tests, the formation energies of CoSb, Co₂P, Zr₂Co, HfCo₂, FeGe, FeSi and Cr₃Si lay about 0.1 to 0.2 eV per atom above measured ones, but those of Pt's alloys with Cr or Fe (CrPt₃, FePt, FePt₃ and Fe₃Pt) lay about as far below.", "A non-collinear magnetic order, of which none was calculated, may be lower.", "r²SCAN can give a metal moments that are too large, or that the real one lacks, and can choose the wrong order."], "caution": "Some of these results are doubtful; see the notes after them.", "values": {"formation_energy_eV_per_atom": -0.249, "energy_above_hull_meV_per_atom": 91, "cohesive_energy_eV_per_atom": 2.93, "band_gap_eV": 0.0, "states_at_fermi_level_per_eV_per_atom": 0.45, "unenhanced_sommerfeld_coefficient_mJ_per_K2_per_mol_of_atoms": 1.05, "density_g_per_cm3": 6.98, "volume_Å3_per_atom": 24.03, "magnetic_order": "antiferromagnetic", "kind_of_order_is_decided_in_this_method": true, "net_moment_μB_per_formula_unit": 0.0, "dimensions_of_bonding": 3, "is_polar": false, "nearest_neighbours_Å": {"Co–In": 2.6, "In–In": 2.94, "Sr–In": 3.38}, "neighbours": {"Sr": "13 In at 3.38 to 3.81 Å and 2 Co at 3.46 Å", "Co": "7 In (1 at 2.60, 2 at 2.69 and 4 at 2.75 Å) and 2 Sr at 3.46 Å", "In1": "8 In (4 at 3.19, 2 at 3.30 and 2 at 3.71 Å) and 4 Sr at 3.60 Å [distorted cuboctahedron]", "In2": "1 Co at 2.60 Å, 8 In (4 at 3.19 and 4 at 3.34 Å) and 3 Sr (1 at 3.41 and 2 at 3.81 Å) [distorted cuboctahedron]", "In3": "3 Co (1 at 2.69 and 2 at 2.75 Å), 6 In at 2.94 to 3.34 Å and 3 Sr (2 at 3.38 and 1 at 3.56 Å)"}, "lowest_mixture_of_other_formulas": [{"formula": "SrIn4", "space_group": "I4/mmm", "share_of_atoms": 0.833, "formation_energy_eV_per_atom": -0.407, "structure_is_from": "the Materials Project"}, {"formula": "Co", "share_of_atoms": 0.167}], "energy_above_that_mixture_meV_per_atom": 91}, "structure": {"cell": {"a": 4.492, "b": 17.289, "c": 7.426}, "sites": [["Sr", "4c", 0, 0.3773, 0.25], ["Co", "4c", 0, 0.7249, 0.25], ["In", "4a", 0, 0, 0], ["In", "4c", 0, 0.5745, 0.25], ["In", "8f", 0, 0.1896, 0.0521]], "relaxed_in": "r²SCAN", "before_relaxation": {"source": "a calculated one from the Alexandria database", "space_group": "Cmcm", "cell": {"a": 4.483, "b": 17.522, "c": 7.345}, "sites": [["Sr", "4c", 0, 0.3793, 0.25], ["Co", "4c", 0, 0.7254, 0.25], ["In", "4a", 0, 0, 0], ["In", "4c", 0, 0.5788, 0.25], ["In", "8f", 0, 0.1914, 0.0488]]}}, "notes_on_the_results": {"notes": ["The formation energy is relative to fcc Sr (ferromagnetic in r²SCAN, unlike the real metal; the moments lower that metal by about 8 meV per Sr atom), ferromagnetic fcc Co (lower in r²SCAN than its usual form) and tetragonal In.", "Another structure of this formula, one built by analogy with a form of SrIrIn₄, in space group Pmma, lies 10 meV per atom below the crystal. That structure has a formation energy of −0.258 eV per atom and 23.4 Å³ per atom, and is listed with 12 atoms in its primitive cell. On its own mesh of k-points, that structure's gap is zero in r²SCAN.", "The relaxed crystal is itself among the listed phases, one built by analogy with a form of SrNiIn₄.", "In its magnetic order, a distortion strains the crystal by up to 0.2% and shifts atoms by up to 0.02 Å, which is averaged out in the structure that is given."]}, "run_times": {"relaxation_and_ground_state": ["The learned potential PET-OMat, first guess at the structure, which DFT may not use (12 atoms): 9 s on 4 vCPUs (AMD EPYC).", "r²SCAN single point, 2 runs (12 atoms): 12 s (144 k-points, light settings) and 21 s (45 k-points, spin-polarised) on 4 vCPUs (AMD EPYC).", "r²SCAN single point, 26 runs (spin-polarised): from 8 s (12 atoms, 160 k-points, light settings) to 65 s (24 atoms, 168 k-points) on 16 vCPUs, summing to 10 min.", "r²SCAN relaxation, 6 runs (spin-polarised): from 23 s (12 atoms, 160 k-points, 5 steps) to 85 s (24 atoms, 200 k-points, 5 steps) on 16 vCPUs, summing to 4.8 min.", "r²SCAN single point with band energies (24 atoms, 168 k-points, bands at 138 k-points, spin-polarised): 2.3 min on 16 vCPUs (AMD EPYC).", "Together these used 4.7 vCPU-hours."]}}